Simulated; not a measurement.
{"formula": "Y5Bi3", "space_group": "Pnma", "property": "magnetic ground state among collinear orders", "method": {"name": "r²SCAN+rVV10", "program": "dft", "known_error": "On metals with no moment on V to Ni or in an f shell in our tests, it told rightly whether a magnet has a net moment or is an antiferromagnet in 4 of 7, gave moments to 7 of 18 that have no magnetic order, and made weak magnets' moments several times too large. Its competing phases and elements may have used one too. Put on one zero, their energies agreed within 0.13 meV per atom in nine of ten, but about one magnetic run in fifty ended in another state."}, "notes": ["The moments are spins alone, and a site's is that within a sphere whose radius is about 0.4 of its atom's shortest bond.", "A label such as Y1 counts that element's sites, in the structure's order.", "The values with spin–orbit coupling rest on a further run, with no atom moved and the spins started along c. All the others leave it out."], "caution": "Some of these results are doubtful; see the notes after them.", "values": {"magnetic_order": "antiferromagnetic", "kind_of_order_is_decided_in_this_method": true, "net_moment_μB_per_formula_unit": 0.0, "site_moments_μB": {"Y1": [0.15, -0.15], "Y2": [0.04, -0.04], "Y3": [0.17, -0.17], "Y4": [0.17, -0.17], "Bi1": [0.04, -0.04]}, "with_spin_orbit": {"sizes_of_spin_moments_μB": {"Y": {"from": 0.04, "to": 0.17}}}, "without_it_on_the_same_k_points": {"sizes_of_spin_moments_μB": {"Y": {"from": 0.05, "to": 0.17}}}, "list_of_orders": [{"order": "the ground state's order (spins opposed in all of the Y3–Y4 pairs at 3.52 Å)", "energy_meV_per_magnetic_atom": -5.4}, {"order": "parallel spins (0.1 μB on Y)", "energy_meV_per_magnetic_atom": 0}, {"order": "no moments", "energy_meV_per_magnetic_atom": 1.7}]}, "structure": {"cell": {"a": 8.217, "b": 9.468, "c": 12.032}, "sites": [["Y", "4c", 0.026, 0.25, 0.0101], ["Y", "4c", 0.1859, 0.25, 0.2813], ["Y", "4c", 0.3536, 0.25, 0.7881], ["Y", "8d", 0.1928, 0.0615, 0.559], ["Bi", "4c", 0.4089, 0.25, 0.0435], ["Bi", "8d", 0.0654, 0.004, 0.8259]], "relaxed_in": "r²SCAN+rVV10", "starting_structure": "a measured one from the Crystallography Open Database"}, "ground_state": {"method": "r²SCAN+rVV10", "program": "dft", "energy_above_hull_meV_per_atom": 0}, "notes_on_the_results": {"notes": ["By their coarse meshes of k-points, the list's energies can be several meV off.", "Spins are parallel out to 3.37 Å, and opposed in all of the Y3–Y4 pairs at 3.54 Å and in none of the Y4–Y4 pairs at 3.57 Å. The spins form (001) layers 0.9 to 2.5 Å apart, three up and three down. Only some starts reach its moments, and DFT often gives such a metal moments that the real one lacks, so this one's may not be real.", "This is the lowest state found from 13 collinear starts. The list's distances and energies, per magnetic atom, are from rougher runs with fewer k-points, on the structure relaxed from parallel spins. With the two compared states relaxed and with the full k-points, this state lies 6.1 meV per magnetic atom below parallel spins. The atoms that count as magnetic here are 4/5 of the Y."]}}